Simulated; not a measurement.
{"formula": "VCu", "space_group": "P2_1/m", "property": "plasma frequency and Fermi velocity", "method": {"name": "r²SCAN", "program": "The DFT code and BoltzTraP2 26.3.1", "known_error": "In our tests on 28 metals, its plasma frequencies missed the measured ones by 13% in the median and were mostly too high, most of all in the magnets Fe and FeSn, at 1.7 and 2.6 times the measured."}, "notes": ["BoltzTraP2 interpolated the bands from 1456 irreducible k-points. The sums over the Fermi surface are at 300 K, without spin–orbit coupling. The plasma frequency is Drude's, unscreened. All electrons are taken to have one mean free path λ, which isn't calculated. Correlations that make electrons heavier are left out.", "These are the figures of the magnetic order that is given, and can change much with that order.", "The remaining notes are on the crystal's structure and ground state.", "r²SCAN can give a metal moments that are too large, or that the real one lacks, and can choose the wrong order."], "values": {"plasma_frequency_eV": 3.39, "rms_fermi_velocity_1e5_m_per_s": 3.34, "resistivity_times_mean_free_path_1e-16_ohm_m2": 14.9, "lowest_plasma_frequency_eV": 3.01, "highest_plasma_frequency_eV": 3.79, "resistivity_times_mean_free_path_along_best_axis_1e-16_ohm_m2": 12.0, "resistivity_times_mean_free_path_along_worst_axis_1e-16_ohm_m2": 19.7}, "structure": {"cell": {"a": 2.526, "b": 4.283, "c": 4.672, "beta": 90.62}, "sites": [["V", "2e", 0.0131, 0.25, 0.3404], ["Cu", "2e", 0.5019, 0.25, 0.8505]], "relaxed_in": "r²SCAN", "starting_structure": "a calculated one from the Alexandria database"}, "ground_state": {"method": "r²SCAN", "program": "dft", "energy_above_hull_meV_per_atom": 59, "magnetic_order": "antiferromagnetic"}, "notes_on_the_results": {"notes": ["The plasma frequency is 3.79 eV along b, 3.32 at 4° from the normal to the ab plane and 3.01 at 4° from a, with a root mean square of 3.39. On their own k-mesh, these sums have 0.50 states per eV and atom at the Fermi level.", "The resistivity times λ is 12.0 × 10⁻¹⁶ Ω m² along b, 14.8 at 4° from the normal to the ab plane and 19.7 at 4° from a, with a harmonic mean of 14.9."]}, "run_times": {"this_property": ["r²SCAN single point with band energies, 7 runs (8 atoms, 2,304 k-points, spin-polarised): from 26 s (bands at 205 k-points) to 52 s (bands at 320 k-points) on 16 vCPUs (AMD EPYC), summing to 4.5 min.", "BoltzTraP2, band interpolation and Boltzmann transport, 3 runs (8 atoms): from 5 s (10 bands, 205 irreducible k-points) to 23 s (12 bands, 1,456 irreducible k-points) on 4 vCPUs (Intel Xeon), summing to 34 s.", "Together these used 75 vCPU-minutes."]}}